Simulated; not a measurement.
{"formula": "Li2ZnSnSe4", "space_group": "Pc", "property": "the gap in a hybrid that is tuned to an exact condition in this crystal", "method": {"name": "an optimally tuned hybrid, starting from the crystal as relaxed in r²SCAN", "program": "Our DFT code; Quantum ESPRESSO 7.5 and the patched development version 8.0dev_s227 for the tuning; Wannier90 4.0.3", "run_in": "an optimally tuned hybrid with spin–orbit coupling", "in_general": "It is a PBE-based variant of Wing et al.'s hybrid (arXiv:2012.03278). Exact exchange has a share 1/ε∞ at long range. At short range it is tuned until removing an electron from a valence Wannier function costs its level's depth. Elements beyond Ni bring spin–orbit coupling. On 16 simple solids' measured cells, ours missed measured gaps by 0.13 eV on average, 0.4 at worst, allowing for omitted zero-point motion. Quantum ESPRESSO gives the energies, Wannier90 the function, pydefect the images' term and our DFT code the bands. Our own scripts find the share and the function's level and spread, and take spin–orbit coupling and off-mesh edges from a simpler hybrid.", "caveats": ["With r²SCAN's permittivity in place of a hybrid's, this version's gaps lay 0.1 eV under the published method's on average in 16 solids, and 0.3 eV under at most."]}, "notes": ["The crystal as relaxed in r²SCAN was calculated, with no atom moved, in a hybrid based on PBE whose share of exact exchange changes smoothly with the distance between electrons, from one value to another, and is half-way at 1.3 Å. That distance, set by a range parameter of 0.2 per bohr, is held fixed. Quantum ESPRESSO and Wannier90 tuned the share, and our DFT code gave the bands.", "The share at short range was tuned on a Wannier function of the topmost isolated valence bands (11 per formula unit), the one whose mean level was highest in a first trial. Its centre is at Se, and its spread is 2.29 Å²."], "structure": {"cell": {"a": 6.732, "b": 7.068, "c": 10.738, "beta": 128.78}, "sites": [["Li", "2a", 0, 0.1598, 0], ["Li", "2a", 0.2534, 0.335, 0.755], ["Zn", "2a", 0.7475, 0.3249, 0.2509], ["Sn", "2a", 0.4995, 0.1729, 0.5028], ["Se", "2a", 0.1166, 0.1822, 0.4982], ["Se", "2a", 0.382, 0.3277, 0.2515], ["Se", "2a", 0.6275, 0.1673, 0.0086], ["Se", "2a", 0.8689, 0.3455, 0.7507]], "relaxed_in": "r²SCAN", "starting_structure": "a measured one from the Crystallography Open Database"}, "values": {"band_gap_by_the_optimally_tuned_hybrid_in_eV": 3.09, "excess_of_the_least_direct_gap_over_the_band_gap_by_the_optimally_tuned_hybrid_in_eV": 0, "tuned_share_of_exact_exchange_at_short_range_in_%": 34.1, "spread_of_the_Wannier_function_that_it's_tuned_on_in_Å²": 2.29}, "notes_on_the_results": {"notes": ["At long range the share is 18.6%, the inverse of the electronic permittivity, which by perturbation theory in r²SCAN is 5.39, the mean of the principal values 5.21, 5.48 and 5.48.", "In exact theory, taking an electron out of the highest filled level costs just that level's depth. A solid's bands are too spread out to show whether a hybrid obeys this, so it is asked of the function. In a cell of 32 atoms, with 0.42 eV added for the hole's periodic images, taking the electron out cost 0.14 eV more than the depth at a share of 27%, and within 0.01 eV of the depth at a share of 34%. A straight line through those gives the tuned share, 34.1%. An error of a tenth in the images' term would move that by 2.1 points.", "Band gap in the tuned hybrid, with spin–orbit coupling: 3.09 eV, direct, at Γ. Without the coupling the band gap is 3.22 eV. The change that the coupling makes was found on a coarser k-mesh."]}, "run_times": {"this_calculation": ["Our DFT code, r²SCAN DFPT permittivity and Born charges with their ground state (16 atoms, 36 k-points, further k-points of its own for the field's response): 67 s on 16 vCPUs (AMD EPYC).", "pydefect, image-charge correction: 2 s on 4 vCPUs (AMD EPYC).", "Our DFT code, PBE-based global hybrid single point with band energies, 2 runs (16 atoms, bands at 7 k-points): 2.5 min (12 k-points) and 6.9 min (36 k-points) on 16 vCPUs (AMD EPYC).", "Our DFT code, range-separated hybrid single point, 2 runs (16 atoms): 80 s (12 k-points) and 4.7 min (36 k-points) on 16 vCPUs (AMD EPYC).", "Our DFT code, r²SCAN+SOC single point with band energies (16 atoms, 3×3×3 k-mesh, with a search for the band edges over many further k-points): 32 s on 16 vCPUs (AMD EPYC).", "Our DFT code, PBE-based global hybrid+SOC single point (16 atoms, 12 k-points): 7.9 min on 16 vCPUs (AMD EPYC)."]}}